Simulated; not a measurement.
{"formula": "CaPdZnAl", "space_group": "R3m", "property": "electric field gradients and quadrupole couplings", "method": {"name": "r²SCAN", "program": "our DFT code", "known_error": "In our tests on 74 crystals, 83 quadrupole couplings of various elements lay typically 10% from the measured ones, and within 25% four times in five, though small ones can be far off."}, "notes": ["The gradients are for atoms at rest. Vzz is the tensor's principal value of largest size. A coupling is the size of eQVzz/h, for the isotope's tabulated quadrupole moment Q (Stone, IAEA, INDC(NDS)-0833, 2021).", "The gradient at Pd is what is left of large parts that cancel. In our repeats of gradients over 0.3 × 10²¹ V/m² that passed our other checks, our DFT code's and VASP's sizes differed by over a quarter at 3 of 36 sites of Pd and 12 of 55 of Pt."], "caution": "Some of these results are doubtful; see the notes after them.", "structure": {"cell": {"a": 4.36, "c": 15.293}, "sites": [["Ca", "3a", 0, 0, 0], ["Pd", "3a", 0, 0, 0.1913], ["Zn", "3a", 0, 0, 0.8044], ["Al", "3a", 0, 0, 0.5184]], "relaxed_in": "r²SCAN", "starting_structure": "a calculated one from the Alexandria database"}, "values": {"sites": {"Ca": {"Vzz_1e21_V_per_m2": -3.07, "asymmetry": 0.0, "isotope": "43Ca", "quadrupole_coupling_size_MHz": 3.03, "highest_NQR_line_MHz": 0.648}, "Pd": {"Vzz_1e21_V_per_m2": 9.02, "asymmetry": 0.0, "isotope": "105Pd", "quadrupole_coupling_size_MHz": 144, "highest_NQR_line_MHz": 43.2}, "Zn": {"Vzz_1e21_V_per_m2": 8.32, "asymmetry": 0.0, "isotope": "67Zn", "quadrupole_coupling_size_MHz": 24.5, "highest_NQR_line_MHz": 7.36}, "Al": {"Vzz_1e21_V_per_m2": 4.37, "asymmetry": 0.0, "Vzz_axis": "along c", "isotope": "27Al", "quadrupole_coupling_size_MHz": 15.5, "highest_NQR_line_MHz": 4.64}}}, "ground_state": {"method": "r²SCAN", "program": "our DFT code", "energy_above_hull_meV_per_atom": 57, "magnetic_order": "none"}, "notes_on_the_results": {"notes": ["By Löwdin's projections, Al's p orbital along the axis of Vzz holds 0.89 electrons, and the two across it 1.01 each on average. These counts move charge from anions to cations, so they compare only between sites with like neighbours, and to about 0.03 electron. In our tests an imbalance of under 0.2 electron followed the gradient poorly.", "At Ca, Pd and Zn, a coarser mesh of k-points may change the gradient by up to a quarter, or by 0.04 × 10²¹ V/m² where it is small."]}, "run_times": {"this_property": ["Our DFT code, r²SCAN single point with electric field gradients, 2 runs (4 atoms): 11 s (5,400 k-points) and 35 s (16,000 k-points) on 16 vCPUs (AMD EPYC).", "Our DFT code, r²SCAN single point (4 atoms, 2,560 k-points): 29 s on 4 vCPUs (AMD EPYC).", "Together these used 14 vCPU-minutes."]}}